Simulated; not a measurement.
{"formula": "SrGaBi", "space_group": "Pnma", "property": "relaxed structure and formation energy", "method": {"name": "r²SCAN+rVV10", "program": "dft"}, "notes": ["The hull is built from a list of measured and predicted phases of these elements, in the same method. Most of those were relaxed by a learned potential and then loosely by DFT, which in a few left the potential's cell as it was.", "Without spin–orbit coupling, which lowers free atoms of Tl, Pb, Bi and Po, the cohesive energy is too high.", "The states at the Fermi level are averaged over about 0.1 eV.", "Our list of phases has no other structure of this formula, so none was compared."], "values": {"formation_energy_eV_per_atom": -0.663, "energy_above_hull_meV_per_atom": 71, "cohesive_energy_eV_per_atom": 3.17, "band_gap_eV": 0.0, "states_at_fermi_level_per_eV_per_atom": 0.08, "unenhanced_sommerfeld_coefficient_mJ_per_K2_per_mol_of_atoms": 0.19, "density_g_per_cm3": 6.4, "volume_Å3_per_atom": 31.69, "magnetic_order": "none", "formation_energy_with_spin_orbit_eV_per_atom": -0.657, "band_gap_with_spin_orbit_eV": 0.0, "states_at_fermi_level_with_spin_orbit_per_eV_per_atom": 0.1, "dimensions_of_bonding": 3, "is_polar": false, "nearest_neighbours_Å": {"Ga–Ga": 2.67, "Ga–Bi": 2.87, "Sr–Bi": 3.33}, "neighbours": {"Sr": "5 Bi (1 at 3.33, 2 at 3.35 and 2 at 3.38 Å) and 4 Ga (2 at 3.55, 1 at 3.66 and 1 at 3.96 Å)", "Ga": "2 Ga at 2.67 Å, 2 Bi at 2.87 and 2.95 Å and 4 Sr (2 at 3.55, 1 at 3.66 and 1 at 3.96 Å)", "Bi": "2 Ga at 2.87 and 2.95 Å (142° apart) and 5 Sr (1 at 3.33, 2 at 3.35 and 2 at 3.38 Å)"}, "lowest_mixture_of_other_formulas": [{"formula": "Sr2Bi3", "space_group": "Pnna", "share_of_atoms": 0.37, "formation_energy_eV_per_atom": -0.855, "structure_is_from": "the Materials Project"}, {"formula": "SrGa4", "space_group": "I4/mmm", "share_of_atoms": 0.37, "formation_energy_eV_per_atom": -0.492, "structure_is_from": "the Materials Project"}, {"formula": "Sr3GaBi3", "space_group": "Cmce", "share_of_atoms": 0.259, "formation_energy_eV_per_atom": -0.903, "structure_is_by_analogy": true}], "energy_above_that_mixture_meV_per_atom": 71}, "structure": {"cell": {"a": 8.435, "b": 4.854, "c": 9.289}, "sites": [["Sr", "4c", 0.1078, 0.25, 0.1784], ["Ga", "4c", 0.4972, 0.25, 0.9408], ["Bi", "4c", 0.1719, 0.25, 0.8246]], "relaxed_in": "r²SCAN+rVV10", "before_relaxation": {"source": "a guess, made by putting other elements into a known structure and scaling its cell", "space_group": "Pnma", "cell": {"a": 8.121, "b": 4.873, "c": 10.005}, "sites": [["Sr", "4c", 0.1477, 0.25, 0.169], ["Ga", "4c", 0.4886, 0.25, 0.9297], ["Bi", "4c", 0.1411, 0.25, 0.8339]]}}, "notes_on_the_results": {"notes": ["DFT reaches this structure both by itself and after a learned potential has taken the relaxation's first steps. No distortion of lower symmetry was looked for, except any that an order of spins or orbitals brings, so the crystal may be unstable against one.", "The values with spin–orbit coupling rest on a further run, with no atom moved. All the others leave it out. The coupling's change in the states at the Fermi level is only rough, above all near a band's edge, since its tetrahedra aren't corrected for the bands' curvature.", "The formation energy is relative to fcc Sr (ferromagnetic in r²SCAN+rVV10, unlike the real metal; the moments lower that metal by about 8 meV per Sr atom), α-Ga and rhombohedral Bi.", "No moments survive from a start with parallel spins.", "It has no gap, as the valence and conduction bands overlap, by at least 0.29 eV.", "With spin–orbit coupling it has no gap, as the valence and conduction bands overlap by at least 0.22 eV. Without it there is none, as they overlap by at least 0.29 eV. The two overlaps come from different k-points, so a change in them needn't all be the coupling's."], "on_the_method": {"known_error": "On compounds with a large volume per atom in our tests, it missed measured formation enthalpies by 0.06 eV per atom and volumes by 1.7% on average. Its competing phases and elements may have used any of our builds. Put on one zero, their energies agreed within 0.13 meV per atom in nine of ten, but about one magnetic run in fifty ended in another state."}}, "run_times": {"relaxation_and_ground_state": ["The learned potential PET-MAD, first guess at the structure, which DFT may not use (12 atoms): 16 s on 4 vCPUs (AMD EPYC).", "r²SCAN+rVV10 single point, 3 runs (12 atoms): from 11 s (90 k-points, light settings) to 18 s (45 k-points, spin-polarised) on 4 vCPUs (AMD EPYC), summing to 45 s.", "r²SCAN+rVV10 single point, 2 runs (12 atoms): 8 s (90 k-points, spin-polarised, light settings) and 12 s (250 k-points) on 16 vCPUs (AMD EPYC).", "r²SCAN+rVV10 relaxation, 3 runs (12 atoms): from 9 s (54 k-points, 2 steps) to 14 s (108 k-points, 5 steps) on 16 vCPUs (AMD EPYC), summing to 36 s.", "r²SCAN+rVV10 single point with band energies, 4 runs (12 atoms, 128 k-points): from 11 s (bands at 14 k-points) to 25 s (bands at 362 k-points) on 16 vCPUs (AMD EPYC), summing to 67 s.", "r²SCAN+rVV10 single point with density of states (12 atoms, 54 k-points, 432-point k-mesh for the density of states): 14 s on 16 vCPUs (Intel Xeon).", "r²SCAN+rVV10+SOC single point with density of states (12 atoms, 54 k-points, 432-point k-mesh for the density of states): 32 s on 16 vCPUs (AMD EPYC).", "r²SCAN+rVV10+SOC single point with band energies (12 atoms, 54 k-points, bands at 12 k-points): 15 s on 16 vCPUs (Intel Xeon).", "Together these used 53 vCPU-minutes."]}}